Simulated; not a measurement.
{"formula": "MgFeSnF6", "space_group": "C2", "property": "magnetic ordering temperature, exchange couplings and magnons", "method": {"name": "r²SCAN+U (U = 2.5 eV on Fe) fit to collinear orders' energies, with a classical Monte Carlo", "program": "The DFT code and UppASD 6.0.2", "known_error": "On oxides and fluorides with a U it was mostly too low, and came within a quarter of the measured ordering temperature for 7 of 9 in our first test but only 1 of 11 in a second, where it gave 0.1 to 2 times the measured one, and it was far too high for a ferromagnetic iodide."}, "notes": ["These values belong to the calculated collinear order, which may well not be the real one, and another order would have others.", "The couplings are from the energies of collinear orders, with the relaxed crystal held. 20 runs were made, in cells of up to 36 atoms. The k-meshes have 18 to 48 points.", "The model leaves out anisotropy, which can hold a collinear order against a small gain.", "The Curie–Weiss temperature is much rougher than an ordering temperature, and can have the wrong sign where couplings compete.", "A coupling's neighbours are the number of such pairs that an atom of its first site has, on average.", "With the same couplings, quantum spins S would have mean-field and Curie–Weiss temperatures (S + 1)/S times as large as these classical ones.", "With a U the couplings and magnons may still be too strong. Classical spins order too low, which can hide that in the temperature.", "The values leave out spin–orbit coupling.", "The remaining notes are on the crystal's structure and ground state.", "In our tests on five chlorides and bromides, the gap in r²SCAN with a U was up to 1.5 eV too narrow. We have tested no fluoride, whose gap may be several eV too narrow.", "r²SCAN+U can choose the wrong magnetic order, or give one to a crystal that really has none."], "caution": "Some of these results are doubtful; see the notes after them.", "values": {"curie_temperature_K": null, "mean_field_temperature_K": null, "curie_weiss_temperature_K": -0.76, "model_keeps_the_order": false, "magnon_bandwidth_meV": null, "mean_spins_with_what_they_induce_μB": {"Fe": 4.0}, "chief_couplings": [{"pair": "Fe–Fe", "distance_Å": 5.06, "neighbours": 2, "J_meV": -0.08}, {"pair": "Fe–Fe", "distance_Å": 5.29, "neighbours": 2, "J_meV": 0.02}, {"pair": "Fe–Fe", "distance_Å": 5.44, "neighbours": 4, "J_meV": 0.0}, {"pair": "Fe–Fe", "distance_Å": 7.28, "neighbours": 2, "J_meV": -0.01}, {"pair": "Fe–Fe", "distance_Å": 7.36, "neighbours": 2, "J_meV": -0.01}, {"pair": "Fe–Fe", "distance_Å": 7.41, "neighbours": 4, "J_meV": -0.01}, {"pair": "Fe–Fe", "distance_Å": 7.45, "neighbours": 4, "J_meV": 0.0}]}, "structure": {"cell": {"a": 5.291, "b": 9.518, "c": 5.058, "beta": 90.66}, "sites": [["Mg", "2a", 0, 0, 0], ["Fe", "2a", 0, 0.6723, 0], ["Sn", "2b", 0, 0.3463, 0.5], ["F", "4c", 0.1392, 0.8454, 0.7853], ["F", "4c", 0.1816, 0.1454, 0.798], ["F", "4c", 0.1842, 0.5092, 0.7716]], "relaxed_in": "r²SCAN+U (U = 2.5 eV on Fe)", "starting_structure": "a calculated one from the Alexandria database"}, "ground_state": {"method": "r²SCAN+U", "program": "dft", "energy_above_hull_meV_per_atom": 68, "magnetic_order": "ferromagnetic", "kind_of_order_is_decided_in_this_method": false}, "notes_on_the_results": {"notes": ["They are fitted to E = −Σ J e·e over pairs of unit vectors, so a positive J favours parallel spins. There are 7 couplings, out to 7.5 Å, which take in those of longer bonds. The fit misses the energies by 0.00 meV per spin, where those energies span 0.23 meV per spin. One of the orders lies 0.23 meV per spin below the calculated order.", "All of one atom's couplings add up to: Fe −0.20 meV.", "Cooled in UppASD, the model ends in another collinear order, 0.23 meV per spin below this order. In that state the Fe–Fe pairs at 5.06 Å that are parallel in this order have a mean cosine of −1.00, and the Fe–Fe pairs at 7.41 Å that are parallel in this order have a mean cosine of −1.00.", "In a classical Monte Carlo (UppASD) the cooled state orders at 0.70 K, against 1.0 K in mean field. Since that state isn't the collinear order that was calculated, neither of its temperatures is given as a value.", "The remaining notes are on the crystal's structure and ground state.", "The magnetic order is undecided, since the lowest states are too close to rank with confidence.", "The gap depends on the order: in r²SCAN+U and on the same k-points, another state, with opposed spins and no net moment, has a gap that is 0.09 eV wider."]}, "run_times": {"this_property": ["r²SCAN+U single point, 6 runs (18 atoms, spin-polarised): from 21 s (40 k-points) to 32 s (48 k-points) on 4 vCPUs (AMD EPYC), summing to 2.6 min.", "r²SCAN+U single point, 14 runs (spin-polarised): from 11 s (18 atoms, 36 k-points) to 35 s (36 atoms, 24 k-points) on 16 vCPUs, summing to 5.8 min.", "UppASD, classical Heisenberg Monte Carlo temperature scan with the model's ground state (1 spin and 10 couplings per cell, supercells of some thousands of spins): 43 s on 16 vCPUs (AMD EPYC).", "Together these used 1.9 vCPU-hours."]}}